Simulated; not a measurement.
{"molecule": "Ta(allyl)Cl4", "what": "How (allyl)tetrachlorotantalum ionises, takes up an electron and breaks into ions, in the gas", "formula": "C3H5Cl4Ta", "ligands": {"allyl": "allyl"}, "about": "Each species is calculated as one molecule in vacuum, in its lowest form found. Molecules are chosen to fill series, and some have never been made.", "series": ["The ions of TaCl4X, in the gas", "Ions by the loss of X from TaCl4X, in the gas", "Ions by the loss of Cl from TaCl4X, in the gas"], "method": {"program": "PySCF 2.15.1, with density fitting. Our own code converges most of its orbitals, by direct minimisation, moves the atoms, and does some of its sums in a faster order.", "structures": "Relaxed in ωB97X-D3(BJ) and def2-TZVP (def2-SVP on C and H past 12 atoms), with core potentials beyond Kr, and with diffuse s and p functions for an anion. Differences of its forces gave the harmonic vibrations. Hirshfeld's charges and spins rest on spherical, spin-restricted Hartree–Fock atoms in their ground configurations, with fractional fillings.", "search": "A neutral's shapes, conformers and spins were searched with the learned potential OrbMol-v2, and then with DFT. Each ion was relaxed in its likely spins, first in def2-SVP, from the neutral's structure, from forms that the potential proposed and, with up to 8 atoms, from stretched and bent ones. It's the lowest form that any start reached, even if its bonds changed. Other isomers weren't searched for, and may lie lower.", "energies": "Differences of single points on those structures, with all electrons and scalar relativity (X2C), in x2c-TZVPPall with diffuse s, p and d functions (on H, x2c-TZVPall with a diffuse s). Each electronic state is the lowest found in ωB97X-D3(BJ), and the other methods start from it. Open shells are unrestricted, and so is a singlet where that was found to lower it. The main method is ωB97M-V, whose VV10 term is added after convergence, and B2GP-PLYP is a double hybrid. Each species has the spin that is lowest in ωB97M-V, unless all three other functionals put another lower. PBE0, and r²SCAN more so, tend to spread a hole or an extra electron too widely, which makes such ions too stable. An anion counts only if it holds its electron, in ωB97M-V and at its own structure, since the energy of one that doesn't depends on the basis.", "shared_terms": "Every method's value includes the same spin–orbit shift, from two-component X2C with Boettger's screening, in a split-valence basis, with 30% exact and 70% non-collinear Slater exchange, whose spin part is scaled where a transition metal's spin would otherwise change. In tests that scaling itself lowered a state by up to 0.14 eV (2% of an ionisation energy), and which states had it isn't recorded. The shift can also miss much of a degenerate level's lowering, which matters most in small radicals of heavy metals. Adiabatic values and thresholds are for 0 K, with the same unscaled zero-point energies. Vertical ones have none. An affinity is positive where the anion lies below the neutral.", "neutrals_whose_search_was_refined_in_PBE0-D3(BJ)_in_dft": ["Ta(allyl)Cl4", "TaCl4", "allyl"]}, "checks_against_measurements": ["On 24 measured vertical ionisation energies of transition metals' compounds (d⁰ and d¹⁰ halides and oxides, metallocenes and two carbonyls), ωB97M-V is off by a mean of 0.22 eV (2.3%), which passes the limit of 5% that was set beforehand, as do its trends. It had no case like this one, so this counts as unchecked.", "On 23 measured adiabatic ionisation energies of transition metals' compounds (small oxides, carbonyls, Cp compounds and three monofluorides), ωB97M-V is off by a mean of 0.22 eV (2.9%), which passes the limit of 5% that was set beforehand, as do its trends. It had no case like this one, so this counts as unchecked.", "On 36 measured adiabatic electron affinities of transition metals' compounds (mostly oxides and carbonyls, with only two halides), ωB97M-V is off by a mean of 0.20 eV (9.8%), which passes the limit of 12% that was set beforehand, as do its trends. It had no case like this one, so this counts as unchecked.", "On 14 measured vertical detachment energies (two thirds of them of metal halides' closed-shell anions), ωB97M-V is off by a mean of 0.13 eV (2.7%), but that is too few to judge. It gave no value for 1 more. Its mean signed error is -2.0%, and its largest is 0.22 eV. Its differences between related molecules are 17% off, and 5 of the 5 that are clearly not zero have the right sign. The other methods' mean errors are PBE0-D3(BJ) 11.1% on 14, r²SCAN-D4 15.0% on 14, B2GP-PLYP-D3(BJ) 5.4% on 14, CCSD(T) 1.2% on 14.", "On 16 measured thresholds of dissociative ionisation (of halomethanes, three hydrides and three carbonyls), ωB97M-V is off by a mean of 0.25 eV (2.1%), which passes the limit of 3% that was set beforehand, as do its trends. It had no case like this one, so this counts as unchecked.", "Vertical affinities and the other thresholds have no check of their own."], "check_of_the_search": "120 of these molecules, of up to 25 atoms, were drawn at random and calculated again from other starts, with twice the search. Of 63 main-group ones, 59 kept their ionisation energies and adiabatic affinity within 0.05 eV (about 0.5% of an ionisation energy), and in 1 a value changed by over 0.2 eV or only one search found the ion. Of 57 with a transition metal, 54 kept their ionisation energies and adiabatic affinity within 0.05 eV (about 0.5% of an ionisation energy), and in none a value changed by over 0.2 eV or only one search found the ion.", "check_in_a_second_code": "Psi4 1.11 repeated ωB97M-V's single points for 56 small molecules drawn at random, from its own first guess and with no search for the electronic state. Of 99 adiabatic ionisation energies and affinities, 88 agree within 0.02 eV (about 0.2% of an ionisation energy, or 1% of an affinity), and 9 differ by over 0.1 eV. In 8 of those Psi4's total energies are the higher, as they would be if it stopped in a higher state. The median difference is 0.3 meV. ", "doubts": ["Some of these results are doubtful; see the notes after them."], "ionisation": {"vertical_ionisation_energy": {"eV": {"ωB97M-V": 9.42, "PBE0-D3(BJ)": 9.22, "r²SCAN-D4": 9.07, "B2GP-PLYP-D3(BJ)": 9.34}, "agreement": "They agree on its sign, and span 0.35 eV (4% of ωB97M-V's).", "of_which_eV": {"spin–orbit": 0.0}}, "adiabatic_ionisation_energy": {"the_ion_is": "rearranged", "eV": {"ωB97M-V": 8.41, "PBE0-D3(BJ)": 8.24, "r²SCAN-D4": 8.1, "B2GP-PLYP-D3(BJ)": 8.35}, "agreement": "They agree on its sign, and span 0.31 eV (4% of ωB97M-V's).", "of_which_eV": {"zero-point": -0.05, "spin–orbit": 0.0}}, "the_ion's_relaxation_from_the_neutral's_structure_in_ωB97M-V_eV": -0.96, "the_orbital_that_is_emptied_in_ωB97M-V": {"percent_on": {"C 2p": 60, "Cl 3p": 22, "Ta 5d": 13}, "rms_radius_Å": 2.1, "without_that_electron_it_is_a": "doublet"}, "notes": ["Ta(allyl)Cl4⁺ has 1 stretched or broken Ta–C bond (4.08 Å).", "A spectrum is unlikely to show the adiabatic value, since that form is so unlike the neutral, and a barrier may lie between them.", "In the search's def2-SVP, the lowest form with the neutral's bonds is a doublet 0.1 eV higher, which may not be a minimum."]}, "attachment": {"vertical_electron_affinity": {"eV": {"ωB97M-V": 2.18, "PBE0-D3(BJ)": 2.03, "r²SCAN-D4": 1.92, "B2GP-PLYP-D3(BJ)": 1.95}, "agreement": "They agree on its sign, and span 0.26 eV (12% of ωB97M-V's).", "of_which_eV": {"spin–orbit": 0.04}}, "adiabatic_electron_affinity": {"eV": {"ωB97M-V": 2.58, "PBE0-D3(BJ)": 2.44, "r²SCAN-D4": 2.35, "B2GP-PLYP-D3(BJ)": 2.36}, "agreement": "They agree on its sign, and span 0.23 eV (9% of ωB97M-V's).", "of_which_eV": {"zero-point": 0.04, "spin–orbit": 0.02}}, "anion's_vertical_detachment_energy": {"eV": {"ωB97M-V": 2.94, "PBE0-D3(BJ)": 2.79, "r²SCAN-D4": 2.68, "B2GP-PLYP-D3(BJ)": 2.73}, "agreement": "They agree on its sign, and span 0.26 eV (9% of ωB97M-V's).", "of_which_eV": {"spin–orbit": 0.02}}, "the_ion's_relaxation_from_the_neutral's_structure_in_ωB97M-V_eV": -0.39, "the_extra_electron's_orbital_in_the_relaxed_anion_in_ωB97M-V": {"percent_on": {"Ta 5d": 64, "Cl 3p": 18, "C 2p": 8, "H 1s": 4, "beyond the free atoms' filled and partly filled shells": 6}, "rms_radius_Å": 1.8, "without_that_electron_it_is_a": "singlet"}}, "breaking": {"a_threshold_is": "The least energy that an electron has to bring, for two parts at rest in their lowest forms. An ion can appear later than that, since no barrier or rate of breaking is calculated, and attachment happens only at the molecule's resonances, which aren't calculated either. A negative threshold means that the step gives out energy. To break a bond into neutrals or an ion pair, an electron usually has to excite the molecule first, which can take several eV more than the energy given. Only the breaks that are listed were calculated, and another, such as one within a ligand or the loss of H2 or HX, may need less.", "breaks": [{"parts": [{"species": "TaCl4", "name": "tantalum tetrachloride", "spins": {"TaCl4": "doublet", "TaCl4⁺": "singlet", "TaCl4⁻": "triplet"}, "in_ωB97M-V_eV": {"adiabatic ionisation energy": 7.26, "adiabatic electron affinity": 1.92}}, {"species": "allyl", "name": "allyl radical", "spins": {"allyl": "doublet", "allyl⁺": "singlet", "allyl⁻": "singlet"}, "in_ωB97M-V_eV": {"adiabatic ionisation energy": 8.01, "adiabatic electron affinity": 0.49}}], "thresholds": [{"bond dissociation energy at 0 K": "Ta(allyl)Cl4 → TaCl4 + allyl", "eV": {"ωB97M-V": 1.85, "PBE0-D3(BJ)": 1.84, "r²SCAN-D4": 1.74, "B2GP-PLYP-D3(BJ)": 2.08}, "agreement": "They agree on its sign, and span 0.34 eV (18% of ωB97M-V's).", "of_which_eV": {"zero-point": -0.15, "spin–orbit": -0.01}}, {"dissociative ionisation": "e⁻ + Ta(allyl)Cl4 → TaCl4⁺ + allyl + 2 e⁻", "eV": {"ωB97M-V": 9.1, "PBE0-D3(BJ)": 8.97, "r²SCAN-D4": 8.76, "B2GP-PLYP-D3(BJ)": 9.1}, "agreement": "They agree on its sign, and span 0.34 eV (4% of ωB97M-V's).", "of_which_eV": {"zero-point": -0.12, "spin–orbit": 0.0}, "dissociation_energy_of_Ta(allyl)Cl4⁺_into_these_in_ωB97M-V_eV": 0.69}, {"dissociative ionisation": "e⁻ + Ta(allyl)Cl4 → TaCl4 + allyl⁺ + 2 e⁻", "eV": {"ωB97M-V": 9.86, "PBE0-D3(BJ)": 10.03, "r²SCAN-D4": 10.04, "B2GP-PLYP-D3(BJ)": 10.05}, "agreement": "They agree on its sign, and span 0.19 eV (2% of ωB97M-V's).", "of_which_eV": {"zero-point": -0.08, "spin–orbit": -0.01}, "dissociation_energy_of_Ta(allyl)Cl4⁺_into_these_in_ωB97M-V_eV": 1.44}, {"dissociative attachment": "e⁻ + Ta(allyl)Cl4 → TaCl4⁻ + allyl", "eV": {"ωB97M-V": -0.08, "PBE0-D3(BJ)": 0.05, "r²SCAN-D4": 0.04, "B2GP-PLYP-D3(BJ)": 0.33}, "agreement": "They disagree on its sign, and span 0.41 eV (512% of ωB97M-V's).", "of_which_eV": {"zero-point": -0.18, "spin–orbit": -0.04}, "dissociation_energy_of_Ta(allyl)Cl4⁻_into_these_in_ωB97M-V_eV": 2.5}, {"dissociative attachment": "e⁻ + Ta(allyl)Cl4 → TaCl4 + allyl⁻", "eV": {"ωB97M-V": 1.36, "PBE0-D3(BJ)": 1.44, "r²SCAN-D4": 1.4, "B2GP-PLYP-D3(BJ)": 1.61}, "agreement": "They agree on its sign, and span 0.25 eV (18% of ωB97M-V's).", "of_which_eV": {"zero-point": -0.22, "spin–orbit": -0.01}, "dissociation_energy_of_Ta(allyl)Cl4⁻_into_these_in_ωB97M-V_eV": 3.94}, {"ion pair": "e⁻ + Ta(allyl)Cl4 → TaCl4⁻ + allyl⁺ + e⁻", "eV": {"ωB97M-V": 7.93, "PBE0-D3(BJ)": 8.24, "r²SCAN-D4": 8.34, "B2GP-PLYP-D3(BJ)": 8.3}, "agreement": "They agree on its sign, and span 0.41 eV (5% of ωB97M-V's).", "of_which_eV": {"zero-point": -0.12, "spin–orbit": -0.04}}]}, {"parts": [{"species": "Ta(allyl)Cl3", "name": "(allyl)trichlorotantalum", "spins": {"Ta(allyl)Cl3": "doublet", "Ta(allyl)Cl3⁺": "singlet", "Ta(allyl)Cl3⁻": "singlet"}, "in_ωB97M-V_eV": {"adiabatic ionisation energy": 7.04, "adiabatic electron affinity": 2.25}}, {"species": "Cl", "name": "chlorine atom", "spins": {"Cl": "doublet", "Cl⁺": "triplet", "Cl⁻": "singlet"}, "in_ωB97M-V_eV": {"adiabatic ionisation energy": 12.99, "adiabatic electron affinity": 3.59}}], "thresholds": [{"bond dissociation energy at 0 K": "Ta(allyl)Cl4 → Ta(allyl)Cl3 + Cl", "eV": {"ωB97M-V": 3.29, "PBE0-D3(BJ)": 3.27, "r²SCAN-D4": 3.39, "B2GP-PLYP-D3(BJ)": 3.43}, "agreement": "They agree on its sign, and span 0.16 eV (5% of ωB97M-V's).", "of_which_eV": {"zero-point": -0.07, "spin–orbit": -0.06}}, {"dissociative ionisation": "e⁻ + Ta(allyl)Cl4 → Ta(allyl)Cl3⁺ + Cl + 2 e⁻", "eV": {"ωB97M-V": 10.33, "PBE0-D3(BJ)": 10.27, "r²SCAN-D4": 10.32, "B2GP-PLYP-D3(BJ)": 10.32}, "agreement": "They agree on its sign, and span 0.06 eV (1% of ωB97M-V's).", "of_which_eV": {"zero-point": -0.05, "spin–orbit": -0.06}, "dissociation_energy_of_Ta(allyl)Cl4⁺_into_these_in_ωB97M-V_eV": 1.92}, {"dissociative ionisation": "e⁻ + Ta(allyl)Cl4 → Ta(allyl)Cl3 + Cl⁺ + 2 e⁻", "eV": {"ωB97M-V": 16.28, "PBE0-D3(BJ)": 16.25, "r²SCAN-D4": 16.41, "B2GP-PLYP-D3(BJ)": 16.31}, "agreement": "They agree on its sign, and span 0.16 eV (1% of ωB97M-V's).", "of_which_eV": {"zero-point": -0.07, "spin–orbit": -0.03}, "dissociation_energy_of_Ta(allyl)Cl4⁺_into_these_in_ωB97M-V_eV": 7.87}, {"dissociative attachment": "e⁻ + Ta(allyl)Cl4 → Ta(allyl)Cl3⁻ + Cl", "eV": {"ωB97M-V": 1.05, "PBE0-D3(BJ)": 1.08, "r²SCAN-D4": 1.26, "B2GP-PLYP-D3(BJ)": 1.14}, "agreement": "They agree on its sign, and span 0.21 eV (20% of ωB97M-V's).", "of_which_eV": {"zero-point": -0.12, "spin–orbit": -0.08}, "dissociation_energy_of_Ta(allyl)Cl4⁻_into_these_in_ωB97M-V_eV": 3.63}, {"dissociative attachment": "e⁻ + Ta(allyl)Cl4 → Ta(allyl)Cl3 + Cl⁻", "eV": {"ωB97M-V": -0.29, "PBE0-D3(BJ)": -0.25, "r²SCAN-D4": -0.19, "B2GP-PLYP-D3(BJ)": -0.08}, "agreement": "They agree on its sign, and span 0.21 eV (72% of ωB97M-V's).", "of_which_eV": {"zero-point": -0.07, "spin–orbit": -0.02}, "dissociation_energy_of_Ta(allyl)Cl4⁻_into_these_in_ωB97M-V_eV": 2.28}, {"ion pair": "e⁻ + Ta(allyl)Cl4 → Ta(allyl)Cl3⁺ + Cl⁻ + e⁻", "eV": {"ωB97M-V": 6.75, "PBE0-D3(BJ)": 6.75, "r²SCAN-D4": 6.74, "B2GP-PLYP-D3(BJ)": 6.81}, "agreement": "They agree on its sign, and span 0.07 eV (1% of ωB97M-V's).", "of_which_eV": {"zero-point": -0.05, "spin–orbit": -0.02}}]}], "notes": ["In ωB97M-V the lowest dissociative ionisation here is e⁻ + Ta(allyl)Cl4 → TaCl4⁺ + allyl + 2 e⁻, at 9.10 eV. It's the lowest in the other methods too.", "In ωB97M-V the lowest dissociative attachment here is e⁻ + Ta(allyl)Cl4 → Ta(allyl)Cl3 + Cl⁻, at -0.29 eV. It's the lowest in the other methods too."]}, "structures": [{"species": "Ta(allyl)Cl4", "spin": "singlet", "in_ωB97X-D3(BJ)": {"parts": [{"part": "Ta", "count": 1, "Hirshfeld_charge_e": 0.58}, {"part": "allyl", "count": 1, "distances_Å": {"Ta–C": [2.193, 2.522, 2.772]}, "Hirshfeld_charge_e": 0.03}, {"part": "Cl", "count": 2, "distances_Å": {"Ta–Cl": 2.316}, "Hirshfeld_charge_e": -0.17}, {"part": "Cl", "count": 1, "distances_Å": {"Ta–Cl": 2.329}, "Hirshfeld_charge_e": -0.17}, {"part": "Cl", "count": 1, "distances_Å": {"Ta–Cl": 2.273}, "Hirshfeld_charge_e": -0.12}], "angles_degrees": {"Cl–Ta–Cl": [91, 93, 112, 173], "Cl–Ta–allyl": [87, 88, 102, 146]}, "zero_point_energy_eV": 2.089, "atoms_Å": "Ta 0.000 0.000 0.000; C -0.825 -1.402 1.471; C 0.407 -1.123 2.221; C 1.650 -1.386 1.743; H -1.748 -1.083 1.967; H -0.902 -2.401 1.030; H 0.332 -0.461 3.090; H 2.534 -0.979 2.242; H 1.823 -2.066 0.904; Cl 2.091 0.903 -0.418; Cl 0.406 -1.857 -1.345; Cl -0.561 1.683 1.500; Cl -1.561 0.758 -1.469"}}, {"species": "Ta(allyl)Cl4⁺", "spin": "doublet", "⟨S²⟩_in_ωB97M-V": 0.77, "starts_relaxed": {"by the learned potential": 22, "by DFT": 3}, "in_ωB97X-D3(BJ)": {"parts": [{"part": "Ta", "count": 1, "Hirshfeld_charge_e": 0.68, "Hirshfeld_spin": 0.1}, {"part": "allyl", "count": 1, "distances_Å": {"Ta–C": [2.57, 3.259, 4.081]}, "Hirshfeld_charge_e": 0.33, "Hirshfeld_spin": 0.84}, {"part": "Cl", "count": 3, "distances_Å": {"Ta–Cl": 2.228}, "Hirshfeld_charge_e": 0.01, "Hirshfeld_spin": 0.01}, {"part": "Cl", "count": 1, "distances_Å": {"Ta–Cl": 2.236}, "Hirshfeld_charge_e": -0.01, "Hirshfeld_spin": 0.01}], "angles_degrees": {"Cl–Ta–Cl": [97, 98, 116, 118, 121], "Cl–Ta–allyl": [69, 79, 102, 159]}, "zero_point_energy_eV": 2.041, "atoms_Å": "Ta 0.000 0.000 0.000; C -2.773 0.187 -2.988; C -2.209 -0.842 -2.243; C -0.831 -1.087 -2.175; H -3.858 0.316 -3.040; H -2.148 0.880 -3.560; H -2.882 -1.501 -1.681; H -0.494 -2.070 -1.823; H -0.159 -0.556 -2.862; Cl 1.921 -0.889 -0.696; Cl -0.631 1.907 -0.984; Cl -1.499 -1.363 0.950; Cl 0.757 0.917 1.884"}}, {"species": "Ta(allyl)Cl4⁻", "spin": "doublet", "⟨S²⟩_in_ωB97M-V": 0.75, "starts_relaxed": {"by the learned potential": 22, "by DFT": 2}, "in_ωB97X-D3(BJ)": {"parts": [{"part": "Ta", "count": 1, "Hirshfeld_charge_e": 0.43, "Hirshfeld_spin": 0.69}, {"part": "allyl", "count": 1, "distances_Å": {"Ta–C": [2.336, 2.338, 2.353]}, "Hirshfeld_charge_e": -0.24, "Hirshfeld_spin": 0.16}, {"part": "Cl", "count": 1, "distances_Å": {"Ta–Cl": 2.441}, "Hirshfeld_charge_e": -0.33, "Hirshfeld_spin": 0.06}, {"part": "Cl", "count": 2, "distances_Å": {"Ta–Cl": 2.375}, "Hirshfeld_charge_e": -0.28, "Hirshfeld_spin": 0.02}, {"part": "Cl", "count": 1, "distances_Å": {"Ta–Cl": 2.415}, "Hirshfeld_charge_e": -0.31, "Hirshfeld_spin": 0.06}], "angles_degrees": {"Cl–Ta–Cl": [88, 90, 122, 176], "Cl–Ta–allyl": [92, 93, 118, 119]}, "zero_point_energy_eV": 2.052, "atoms_Å": "Ta 0.000 0.000 0.000; C -2.321 0.373 -0.090; C -1.679 1.623 -0.045; C -0.723 1.976 -1.018; H -2.906 0.048 0.774; H -2.566 -0.093 -1.050; H -1.697 2.184 0.895; H -0.846 1.653 -2.057; H -0.110 2.866 -0.854; Cl -0.249 -1.040 -2.195; Cl 2.211 0.602 -0.624; Cl 0.389 0.914 2.201; Cl -0.509 -2.106 0.975"}}], "notes_on_the_results": {"doubts": ["ωB97M-V lies 0.30 eV outside the other functionals' range for e⁻ + Ta(allyl)Cl4 → TaCl4⁻ + allyl⁺ + e⁻, so the main value is unsure. In smaller compounds of transition metals where it did so, CCSD(T) usually lay towards the others.", "The singlet of TaCl4⁻ lies too close to its triplet to be sure of its spin."]}, "run_times": ["ωB97X-D3(BJ) relaxations of a neutral species, with its vibrations, and its single points in four functionals and with spin–orbit coupling, and its ions at that structure, its Hartree–Fock orbitals and its dipole in small fields, in PySCF, 3 runs (5 to 13 atoms): 790 to 2,545 s each on 8 vCPUs (AMD EPYC).", "search over the ions' shapes, conformers and spins, with the learned potential OrbMol-v2, 4 runs (5 to 13 atoms): 27 to 78 s each on 4 vCPUs (AMD EPYC).", "ωB97X-D3(BJ) relaxations of a cation, with its vibrations, and its single points in four functionals and with spin–orbit coupling, in PySCF, 3 runs (5 to 13 atoms): 286 to 1,604 s each on 8 vCPUs (AMD EPYC).", "ωB97X-D3(BJ) relaxations of an anion, with its vibrations, and its single points in four functionals and with spin–orbit coupling, in PySCF, 3 runs (5 to 13 atoms): 1,325 to 1,969 s each on 8 vCPUs (AMD EPYC).", "ωB97X-D3(BJ) relaxations of a neutral species, with its vibrations, and its single points in four functionals and with spin–orbit coupling, and its ions at that structure, its Hartree–Fock orbitals and its dipole in small fields, in PySCF, 2 runs (1 to 8 atoms): 20 to 275 s each on 4 vCPUs (AMD EPYC).", "ωB97X-D3(BJ) relaxations of a cation, with its vibrations, and its single points in four functionals and with spin–orbit coupling, in PySCF, 2 runs (1 to 8 atoms): 14 to 130 s each on 4 vCPUs (AMD EPYC).", "ωB97X-D3(BJ) relaxations of an anion, with its vibrations, and its single points in four functionals and with spin–orbit coupling, in PySCF, 2 runs (1 to 8 atoms): 13 to 205 s each on 4 vCPUs (AMD EPYC).", "search over shapes, conformers and spins, with the learned potential OrbMol-v2 (12 atoms): 43 s on 4 vCPUs (AMD EPYC)."]}